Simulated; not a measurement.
{"formula": "La4ZnSe2S", "space_group": "P2/m", "property": "Bader charges", "method": {"name": "r²SCAN+rVV10, with Bader's analysis of the density", "program": "our DFT code", "known_error": "In our tests on over 100 crystals, our DFT code's and VASP's mean charges of an element differed by 0.01 e in the median, and by about 0.3 e at most, in perchlorates, where our DFT code's match a calculation with all the electrons."}, "notes": ["Sites are numbered by element in the order of the structure's list, and are given only where an element's atoms differ by 0.05 e or more.", "A Bader charge is not an oxidation state: in a salt it's usually smaller, and in an alloy it also counts how the atoms share the space.", "Our own script averages the atoms' charges, and gives any maximum of the density on a bond between two like atoms of a non-metal or metalloid to those atoms.", "Electrons between the atoms, as in an electride, count as an atom's unless the density has a maximum there."], "structure": {"cell": {"a": 7.455, "b": 4.215, "c": 7.514, "beta": 108.83}, "sites": [["La", "2m", 0.2573, 0, 0.7585], ["La", "2n", 0.2519, 0.5, 0.2462], ["Zn", "1a", 0, 0, 0], ["Se", "1f", 0, 0.5, 0.5], ["Se", "1g", 0.5, 0, 0.5], ["S", "1e", 0.5, 0.5, 0]], "relaxed_in": "r²SCAN+rVV10", "starting_structure": "a calculated one from the Alexandria database"}, "values": {"mean_charges_e": {"La": 1.5, "Zn": -1.56, "Se": -1.45, "S": -1.54}, "charges_of_unlike_sites_e": {"La1": 1.56, "La2": 1.45}, "mean_basin_volumes_Å3": {"La": 24.1, "Zn": 32.5, "Se": 32.7, "S": 29.3}}, "ground_state": {"method": "r²SCAN+rVV10", "program": "our DFT code", "energy_above_hull_meV_per_atom": 53, "magnetic_order": "none"}, "run_times": {"this_property": ["Our DFT code, r²SCAN+rVV10 single point with Bader charges (8 atoms, 384 k-points): 17 s on 16 vCPUs (AMD EPYC)."]}}